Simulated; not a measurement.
{"formula": "Li3MnTi2Se6", "space_group": "P-1", "property": "relaxed structure and formation energy", "method": {"name": "r²SCAN", "program": "dft", "known_error": "On compounds other than oxides and halides in our tests, it missed measured formation enthalpies by 0.06 eV per atom and volumes by 1.6% on average. Its competing phases and elements may have used any of our builds. Put on one zero, their energies agreed within 0.13 meV per atom in nine of ten, but about one magnetic run in fifty ended in another state."}, "notes": ["A learned potential took the relaxation's first steps, and DFT finished it. No distortion of lower symmetry was looked for, except any that an order of spins or orbitals brings, so the crystal may be unstable against one.", "The hull is built from a list of measured and predicted phases of these elements, in the same method. Most of those were relaxed by a learned potential and then loosely by DFT, which in a few left the potential's cell as it was.", "In our tests the cohesive energies of 22 transition metals missed by 0.4 eV per atom on average, and a compound carries its elements' errors in proportion.", "A label such as Li1 counts that element's sites, in the structure's order.", "Our list of phases has no other structure of this formula, so none was compared.", "Its gap is called direct or indirect in the zone of the magnetic cell, which is twice as large as the crystal's primitive cell and folds its bands.", "r²SCAN can choose the wrong magnetic order, or give one to a crystal that really has none."], "caution": "Some of these results are doubtful; see the notes after them.", "structure": {"cell": {"a": 6.468, "b": 6.468, "c": 6.72, "alpha": 71.08, "beta": 80.99, "gamma": 60.41}, "sites": [["Li", "1a", 0, 0, 0], ["Li", "2i", 0.3221, 0.3538, 0.0011], ["Mn", "1g", 0, 0.5, 0.5], ["Ti", "2i", 0.3475, 0.8465, 0.5009], ["Se", "2i", 0.0012, 0.2328, 0.2703], ["Se", "2i", 0.3423, 0.0759, 0.7466], ["Se", "2i", 0.3433, 0.576, 0.2712]], "relaxed_in": "r²SCAN", "before_relaxation": {"source": "a calculated one from the Alexandria database", "space_group": "C2/m", "cell": {"a": 6.46, "b": 11.271, "c": 6.716, "beta": 108.9}, "sites": [["Li", "2a", 0, 0, 0], ["Li", "4g", 0, 0.3396, 0], ["Mn", "2d", 0, 0.5, 0.5], ["Ti", "4h", 0, 0.1728, 0.5], ["Se", "4i", 0.238, 0, 0.7291], ["Se", "8j", 0.2493, 0.3308, 0.7381]]}}, "values": {"formation_energy_eV_per_atom": -1.304, "energy_above_hull_meV_per_atom": 17, "cohesive_energy_eV_per_atom": 4.01, "band_gap_eV": 0.4, "gap_is_direct": false, "least_direct_gap_eV": 0.45, "density_g_per_cm3": 4.63, "volume_Å3_per_atom": 19.27, "magnetic_order": "antiferromagnetic", "kind_of_order_is_decided_in_this_method": true, "net_moment_μB_per_formula_unit": 0.0, "dimensions_of_bonding": 3, "is_polar": false, "nearest_neighbours_Å": {"Ti–Se": 2.54, "Mn–Se": 2.66, "Li–Se": 2.71}, "neighbours": {"Li1 and Li2": "6 Se at 2.71 to 2.80 Å [LiSe₆ octahedron, angles 83 to 98°]", "Mn": "6 Se (4 at 2.66 and 2 at 2.72 Å) [MnSe₆ octahedron]", "Ti": "6 Se at 2.54 to 2.69 Å and 1 Ti at 3.42 Å [TiSe₆ octahedron, angles 84 to 95°]", "Se1, Se2 and Se3": "2 Ti at 2.54 to 2.69 Å, 1 Mn at 2.66 to 2.72 Å and 3 Li at 2.71 to 2.80 Å"}, "shortest_distances_of_other_pairs_Å": {"Li–Li": 3.63, "Mn–Ti": 3.67, "Li–Ti": 3.76, "Li–Mn": 3.79}, "lowest_mixture_of_other_formulas": [{"formula": "LiTi2Se4", "space_group": "C2/m", "share_of_atoms": 0.583, "formation_energy_eV_per_atom": -1.385, "structure_is_by_analogy": true}, {"formula": "Li2Se", "space_group": "Fm-3m", "share_of_atoms": 0.25, "formation_energy_eV_per_atom": -1.429, "structure_is_from": "the Materials Project"}, {"formula": "MnSe", "space_group": "F-43m", "share_of_atoms": 0.167, "formation_energy_eV_per_atom": -0.94, "structure_is_from": "the Materials Project"}], "energy_above_that_mixture_meV_per_atom": 17}, "notes_on_the_results": {"notes": ["The crystal's relaxation began in space group C2/m with 12 atoms in the primitive cell, and didn't keep that symmetry.", "Through its 6 Se, each Li shares edges with 6 Li, 2 Mn and 4 Ti, and corners with 2 Mn and 4 Ti. Through its 6 Se, Mn shares edges with 6 Li and 6 Ti, and corners with 6 Li. Through its 6 Se, Ti shares edges with 6 Li, 3 Mn and 3 Ti, and corners with 6 Li.", "The formation energy is relative to bcc Li, antiferromagnetic δ-Mn (lower in r²SCAN than its usual form), ω-Ti (lower in r²SCAN than its usual form) and trigonal Se.", "The MnSe in the mixture lies 40 meV per atom below its usual form, which is in space group Fm-3m (COD 1541251).", "Without a U, the gap in r²SCAN of a compound with moments on an open d shell can be several times too narrow."]}, "run_times": {"relaxation_and_ground_state": ["The learned potential PET-OMat, first guess at the structure, which DFT may not use (12 atoms): 7 s on 4 vCPUs (Intel Xeon).", "r²SCAN single point (12 atoms, 36 k-points, spin-polarised): 25 s on 4 vCPUs (Intel Xeon).", "r²SCAN single point, 20 runs (spin-polarised): from 10 s (12 atoms, 160 k-points, light settings) to 69 s (12 atoms, 448 k-points) on 16 vCPUs (Intel Xeon), summing to 10 min.", "r²SCAN relaxation, 3 runs (spin-polarised): from 40 s (12 atoms, 192 k-points, 7 steps) to 48 s (24 atoms, 48 k-points, 6 steps) on 16 vCPUs (Intel Xeon), summing to 2.2 min.", "r²SCAN single point with band energies, 3 runs (24 atoms, 90 k-points, spin-polarised): from 29 s (bands at 22 k-points) to 2.1 min (bands at 190 k-points) on 16 vCPUs (Intel Xeon), summing to 3.2 min.", "Together these used 4.2 vCPU-hours."]}}